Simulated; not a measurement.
{"formula": "CaYRu2Si4", "space_group": "Pm", "property": "optical response and colour of a metal", "method": {"name": "r²SCAN", "program": "dft", "known_error": "In our tests on 21 metals, its reflectance near 633 nm missed the measured one by 4 percentage points in the median, but by 19 to 28 in copper, TiN and AuAl₂, and in an earlier test by 38 in VN."}, "notes": ["The spectrum is that of independent particles, without local fields or spin–orbit coupling. The free electrons' damping isn't calculated, but taken as 0.1 eV. The transitions between bands are smeared by 0.1 eV, and their lifetimes, which would smooth peaks and dips, are left out.", "A reflectance is a flat surface's at normal incidence, and the colour is that of its mirror reflection in daylight. They and ε are means over polarisations. The film is free-standing and has that mean ε, and the sunlight is AM1.5G. The sphere is far smaller than the wavelength, and a value for a range is a mean over photon energy.", "The lowest plasmon is taken as the first energy at which ε₁ rises through zero with an ε₂ under 2, or under 5 if that zero is sharp. The strongest peak of energy loss can lie far higher. Over 8 eV ε₁ often grazes zero, so the plasmon can be many eV wide, and another zero could have counted. Its energy hasn't been tested against measurement."], "structure": {"cell": {"a": 4.467, "b": 3.953, "c": 8.248, "beta": 101.59}, "sites": [["Ca", "1a", 0, 0, 0], ["Y", "1b", 0.1553, 0.5, 0.4006], ["Ru", "1a", 0.6959, 0, 0.5816], ["Ru", "1b", 0.4572, 0.5, 0.8122], ["Si", "1a", 0.2421, 0, 0.6877], ["Si", "1a", 0.6093, 0, 0.2903], ["Si", "1b", 0.5471, 0.5, 0.1094], ["Si", "1b", 0.9112, 0.5, 0.7094]], "relaxed_in": "r²SCAN", "starting_structure": "a calculated one from the Open Quantum Materials Database"}, "values": {"unscreened_plasma_energy_of_free_electrons_eV": 3.35, "least_unscreened_plasma_energy_over_polarisations_eV": 2.05, "polarisation_of_plasmon_and_onset": "in the direction in which the crystal conducts best", "lowest_plasmon_eV": 17.39, "interband_onset_eV": null, "reflectance_percent": {"450 nm": 41, "550 nm": 41, "633 nm": 42, "650 nm": 42}, "permittivity_at_633_nm": {"ε1": 4.4, "ε2": 13}, "interband_ε2": {"0.5 eV": 46, "0.75 eV": 26, "1 eV": 21, "1.25 eV": 16, "1.5 eV": 15, "2 eV": 12, "3 eV": 13, "5 eV": 8.6}, "colour_CIELAB": {"L*": 70, "a*": 0, "b*": 0, "C*": 0}, "sunlight_absorbed_by_an_opaque_piece_percent": 52, "daylight_through_a_10_nm_film_percent": 34, "width_of_hyperbolic_range_eV": 0.0, "absorption_of_a_small_sphere_in_water_um2_per_um3": {"400 to 700 nm": 14, "700 to 1350 nm": 7.7}, "mean_interband_ε2_from_800_to_2500_nm": 22}, "ground_state": {"method": "r²SCAN", "program": "dft", "energy_above_hull_meV_per_atom": 16, "magnetic_order": "none"}, "notes_on_the_results": {"notes": ["The free electrons' plasma energy is 3.35 eV (4.0 along b, 3.6 perpendicular to the bc plane and 2.0 along c). The plasmon is given for light polarised in the direction in which the crystal conducts best. That polarisation's ε₁ first rises through zero at 1.30 eV, but with an ε₂ of 13 that is too damped to count as a plasmon. The lowest zero that is sharp, or has little loss, is the plasmon at 17.39 eV.", "For light polarised in the direction in which the crystal conducts best, the ε₂ of the transitions between bands is already over 1 at 0.3 eV, the lowest energy that is looked at, so no onset is given. A clear window, in which it stays under 1 just above the plasmon, is looked for only where the plasmon lies under 5 eV.", "At 633 nm, depending on the polarisation, the reflectance runs from 38 to 46%, a contrast of 8 points.", "The absorption of a small sphere of it in water has no strong, clear peak between 0.5 and 5 eV, but rises to 51 μm² per μm³ by 5 eV. The sphere's plasmon needs ε₁ near −3.5 and a small ε₂.", "From 3.62 eV to 6.81 eV, ε₁ is negative for one polarisation and positive for another, and that is the widest of several such stretches. But to count as hyperbolic it has to be larger in size than ε₂ in both, and no such range is 0.05 eV wide. Within that stretch it comes nearest at 4.08 eV, where ε is −1.6 + 10i along b and 3.8 + 10i at 33° from c."]}, "run_times": {"this_property": ["r²SCAN single point with independent-particle optics (8 atoms, 450 k-points, 225-point k-mesh for the optics, 99 bands, k·p interpolation between the k-points): 80 s on 4 vCPUs (AMD EPYC)."]}}